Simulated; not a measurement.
{"formula": "CdBeSe2", "space_group": "Pmc2_1", "property": "band gap", "method": {"name": "HSE06, without phonons or spin–orbit coupling, but for the values that name the coupling", "program": "dft", "known_error": "In our tests on 150 semiconductors to which it gave 1 to 4 eV, HSE06 missed the measured gap by 0.3 eV on average, and was up to about 1 eV too narrow in ionic ones."}, "notes": ["In our tests on 16 gaps under 4 eV, HSE06 with the coupling was 0.2 eV narrower than measured on average, and it can be 1 eV narrower in an ionic crystal."], "values": {"band_gap_eV": 2.49, "gap_type": "direct", "valence_top_at": "Γ", "conduction_bottom_at": "Γ", "least_direct_gap_eV": 2.49, "band_gap_with_spin_orbit_eV": 2.44}, "structure": {"cell": {"a": 3.898, "b": 7.02, "c": 6.548}, "sites": [["Cd", "2a", 0, 0.1741, 0], ["Be", "2b", 0.5, 0.3448, 0.4937], ["Se", "2a", 0, 0.1921, 0.4025], ["Se", "2b", 0.5, 0.3738, 0.8363]], "relaxed_in": "r²SCAN", "starting_structure": "a calculated one from the Alexandria database"}, "ground_state": {"method": "r²SCAN", "program": "dft", "energy_above_hull_meV_per_atom": 53, "band_gap_eV": 2.06, "magnetic_order": "none"}, "notes_on_the_results": {"notes": ["The gap with spin–orbit coupling is HSE06's, less the 0.05 eV that the coupling takes from the gap in r²SCAN on this structure."]}, "run_times": {"this_property": ["HSE06 single point with band energies (8 atoms, 54 k-points, bands at 2 k-points): 19 s on 16 vCPUs (AMD EPYC).", "r²SCAN+SOC single point with band energies (8 atoms, 54 k-points, with a search for the band edges over many further k-points): 32 s on 16 vCPUs (AMD EPYC).", "Together these used 14 vCPU-minutes.", "Of these, the runs added for a study of the band edges with spin–orbit coupling (methods run: r²SCAN+SOC) used 8.5 vCPU-minutes.", "A calculation may also rest on runs that weren't added for it."]}}